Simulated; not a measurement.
{"formula": "Na2Bi(AsO4)(CO3)", "space_group": "P2_1/m", "property": "refractive index and optical absorption", "method": {"name": "r²SCAN by independent particles, moved to HSE06's gap, without excitons, local fields, phonons or spin–orbit coupling", "program": "dft", "known_error": "In our tests on 54 crystals with direct gaps over 1.2 eV, it missed the refractive index measured below the gap by 3% on average, while Abbe numbers were about a quarter too high, and absorption near the edge was often only half the measured."}, "notes": ["If p, d or f levels of Bi form a band edge, spin–orbit coupling mixes them, which can shrink the spread between polarisations.", "The onsets share the error of HSE06's gap. In our tests on 56 compounds of Tl, Pb or Bi, HSE06 without spin–orbit coupling missed the measured gap by 0.5 eV on average, and was usually too wide.", "Coordinates of k are in the reciprocal axes of the conventional cell.", "The remaining notes are on the crystal's structure and ground state.", "With spin–orbit coupling a gap in r²SCAN is usually too narrow, so it needn't be nearer the real one than the gap without."], "caution": "Some of these results are doubtful; see the notes after them.", "values": {"refractive_index_at_long_wavelengths": 1.74, "electronic_permittivity": 3.01, "refractive_index_at_589_nm": 1.77, "refractive_index_at_589_nm_by_polarisation": {"along b": 1.74, "at 29° from a": 1.77, "at 30° from c": 1.8}, "birefringence_at_long_wavelengths": 0.056, "birefringence_at_589_nm": 0.058, "abbe_number": 30, "onset_of_direct_absorption_at_1_per_μm_eV": 4.97, "onset_above_band_gap_eV": 0.1, "onset_of_direct_absorption_at_10_per_μm_eV": 5.05, "direct_absorption_at_589_nm_per_μm": 0, "efficiency_of_an_ideal_solar_cell_0.5_μm_thick_by_direct_absorption_percent": 0.0}, "structure": {"cell": {"a": 5.38, "b": 7.096, "c": 9.473, "beta": 90.98}, "sites": [["Na", "4f", 0.2529, 0.0093, 0.2051], ["Bi", "2e", 0.1971, 0.25, 0.6202], ["C", "2e", 0.2478, 0.25, 0.9088], ["As", "2e", 0.7282, 0.25, 0.3934], ["O", "2e", 0.0342, 0.25, 0.8383], ["O", "2e", 0.2591, 0.25, 0.0398], ["O", "2e", 0.4236, 0.25, 0.3578], ["O", "2e", 0.4443, 0.25, 0.829], ["O", "2e", 0.7733, 0.25, 0.574], ["O", "4f", 0.1237, 0.5601, 0.6723]], "relaxed_in": "r²SCAN", "starting_structure": "a calculated one from the Materials Project"}, "ground_state": {"method": "r²SCAN", "program": "dft", "energy_above_hull_meV_per_atom": 15, "magnetic_order": "none"}, "notes_on_the_results": {"notes": ["Every transition is moved up by 0.81 eV, which makes the least direct gap 4.97 eV, as in HSE06. The band gap in HSE06 is 4.87 eV, and without phonons nothing is absorbed between the two.", "The transition across r²SCAN's least direct gap, at a point near k = (0.49, 0.46, −0.5), is allowed: its Kane energy 2|p|²/m is 1.74 eV, as a mean over polarisations. That is summed over the 2 transitions within about 0.03 eV of the lowest. Another strong transition lies only 0.05 eV higher, and isn't counted.", "Some polarisation reaches 1 per μm at 4.97 eV, and at 5.17 eV all of them do, a spread of 0.20 eV. The first polarisation lies along b and the last at 15° from c, 90° apart.", "Up to 12 eV, the mean ε₂, smoothed by 0.1 eV, has peaks of 4.2 at 7.0 eV and 3.5 at 9.0 eV.", "Spin–orbit coupling, which is left out, narrows the least direct gap by 0.65 eV, and may move the onsets by as much.", "The remaining notes are on the crystal's structure and ground state.", "Without spin–orbit coupling, a wide gap in r²SCAN of an oxide of Bi is typically within about 10% of the measured edge of absorption."]}, "run_times": {"this_property": ["HSE06 single point with band energies (24 atoms, 18 k-points, bands at 7 k-points): 30 s on 16 vCPUs (Intel Xeon).", "r²SCAN single point with independent-particle optics (24 atoms, 48 k-points, 24-point k-mesh for the optics, 170 bands, k·p interpolation between the k-points): 90 s on 4 vCPUs (Intel Xeon).", "r²SCAN single point with independent-particle optics (24 atoms, 48 k-points, 1 k-point for the optics, 43 empty bands): 50 s on 4 vCPUs (Intel Xeon).", "Together these used 17 vCPU-minutes."]}}